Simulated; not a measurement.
{"formula": "SrEuZn2O2S2", "space_group": "P3m1", "property": "electric field gradients and quadrupole couplings", "method": {"name": "r²SCAN", "program": "dft", "known_error": "In our tests on 74 crystals, none a known magnet or with a U, 83 quadrupole couplings lay typically 10% from the measured ones, but small ones can be far off, and in four salts with nearly degenerate d orbitals Fe's Mössbauer splittings were mostly 1.6 to 3 times too large."}, "notes": ["The gradients are for atoms at rest. Vzz is the tensor's principal value of largest size. A coupling is the size of eQVzz/h, for the isotope's tabulated quadrupole moment Q (Stone, IAEA, INDC(NDS)-0833, 2021). A site's number counts its element's sites in the structure's order.", "Spin–orbit coupling is left out, which can move the gradients at and beside Eu. In our tests it moved some heavy elements' by next to nothing, and Bi's in Bi₂Se₃ by over half.", "We haven't compared a gradient at Eu with measurement, so the known error doesn't cover it.", "The gradients are those of the magnetic state, whose order, uneven filling of the orbitals or slight distortion can give a site a gradient or an asymmetry that the structure's symmetry forbids. Where it makes a site's atoms differ, the largest is given. An NQR line leaves out the hyperfine field of that order, which would split it.", "The remaining notes are on the crystal's structure and ground state.", "r²SCAN can make the volume of a compound of divalent Eu 5% too small.", "Going by its formulas, the lowest mixture of competing phases holds more trivalent Eu than the crystal does. r²SCAN binds that ion too weakly, and so puts the crystal too low against that mixture, by up to about 50 meV per atom.", "r²SCAN can choose the wrong magnetic order in a metal."], "caution": "The crystal's structure or ground state is in some doubt; see the notes after the results.", "values": {"sites": {"Sr": {"Vzz_1e21_V_per_m2": 9.35, "asymmetry": 0.0, "isotope": "87Sr", "quadrupole_coupling_size_MHz": 69.0, "highest_NQR_line_MHz": 11.5}, "Eu": {"Vzz_1e21_V_per_m2": 19.1, "asymmetry": 0.0, "isotope": "151Eu", "quadrupole_coupling_size_MHz": 417, "highest_NQR_line_MHz": 125}, "Zn1": {"Vzz_1e21_V_per_m2": -5.96, "asymmetry": 0.0, "Vzz_axis": "along c (towards a neighbouring O)", "isotope": "67Zn", "quadrupole_coupling_size_MHz": 17.6, "highest_NQR_line_MHz": 5.27}, "Zn2": {"Vzz_1e21_V_per_m2": -6.61, "asymmetry": 0.0, "Vzz_axis": "along c (towards a neighbouring O)", "isotope": "67Zn", "quadrupole_coupling_size_MHz": 19.5, "highest_NQR_line_MHz": 5.85}, "O1": {"Vzz_1e21_V_per_m2": 5.08, "asymmetry": 0.0, "isotope": "17O", "quadrupole_coupling_size_MHz": 3.15, "highest_NQR_line_MHz": 0.944}, "O2": {"Vzz_1e21_V_per_m2": 5.64, "asymmetry": 0.0, "isotope": "17O", "quadrupole_coupling_size_MHz": 3.49, "highest_NQR_line_MHz": 1.05}, "S1": {"Vzz_1e21_V_per_m2": -5.49, "asymmetry": 0.0, "isotope": "33S", "quadrupole_coupling_size_MHz": 9.21, "highest_NQR_line_MHz": 4.6}, "S2": {"Vzz_1e21_V_per_m2": -5.28, "asymmetry": 0.0, "isotope": "33S", "quadrupole_coupling_size_MHz": 8.86, "highest_NQR_line_MHz": 4.43}}}, "structure": {"cell": {"a": 3.897, "c": 11.497}, "sites": [["Sr", "1a", 0, 0, 0], ["Eu", "1b", "1/3", "2/3", 0.5033], ["Zn", "1c", "2/3", "1/3", 0.2719], ["Zn", "1c", "2/3", "1/3", 0.7677], ["O", "1c", "2/3", "1/3", 0.4371], ["O", "1c", "2/3", "1/3", 0.9321], ["S", "1a", 0, 0, 0.6944], ["S", "1b", "1/3", "2/3", 0.1998]], "relaxed_in": "r²SCAN", "starting_structure": "a calculated one from the Open Quantum Materials Database"}, "ground_state": {"method": "r²SCAN", "program": "dft", "energy_above_hull_meV_per_atom": 11, "magnetic_order": "ferromagnetic", "kind_of_order_is_decided_in_this_method": false}, "notes_on_the_results": {"notes": ["At Sr, Eu, O1, O2, S1 and S2, a coarser mesh of k-points may change the gradient by up to a quarter, or by 0.04 × 10²¹ V/m² where it is small.", "The remaining notes are on the crystal's structure and ground state.", "The magnetic order is undecided, since the lowest states are too close to rank with confidence.", "r²SCAN puts europium's filled 4f states too high, which often closes a gap, and then makes its magnetic order unreliable. In that functional the crystal's electrons nearly fill whole bands, so the real one may well be a semiconductor."]}, "run_times": {"this_property": ["r²SCAN single point with electric field gradients, 2 runs (8 atoms, spin-polarised): 1.8 min (1,536 k-points) and 2.0 min (3,024 k-points) on 16 vCPUs (Intel Xeon)."]}}